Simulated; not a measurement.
{"formula": "Cs4RbNp3O12", "space_group": "I4/mmm", "property": "magnetic ordering temperature, exchange couplings and magnons", "method": {"name": "r²SCAN+U (U = 1 eV on Np) fit to collinear orders' energies, with a classical Monte Carlo", "program": "The DFT code and UppASD 6.0.2", "known_error": "Our tests had too few crystals with such spins to give its error."}, "notes": ["These values belong to the calculated collinear order, which may well not be the real one, and another order would have others.", "The couplings are from the energies of collinear orders, with the relaxed crystal held. 13 runs were made, in cells of up to 40 atoms. The k-meshes have 16 to 27 points.", "The Curie–Weiss temperature is much rougher than an ordering temperature, and can have the wrong sign where couplings compete.", "With the same couplings, quantum spins S would have mean-field and Curie–Weiss temperatures (S + 1)/S times as large as these classical ones.", "With a U the couplings and magnons may still be too strong. Classical spins order too low, which can hide that in the temperature.", "An element's sites are numbered as they come in the structure.", "The remaining notes are on the crystal's structure and ground state.", "The ground state's moments on neptunium are the spins alone, without the orbital moments that spin–orbit coupling brings. The real moments on neptunium, and their order, may be quite different, or they may vanish.", "With spin–orbit coupling a gap in r²SCAN+U is usually too narrow, so it needn't be nearer the real one than the gap without.", "r²SCAN+U can choose the wrong magnetic order, or give one to a crystal that really has none.", "With a U, an order of the f orbitals can distort a crystal far more than it really does."], "caution": "Some of these results are doubtful; see the notes after them.", "structure": {"cell": {"a": 9.004, "c": 8.965}, "sites": [["Cs", "8f", 0.25, 0.25, 0.25], ["Rb", "2a", 0, 0, 0], ["Np", "2b", 0, 0, 0.5], ["Np", "4c", 0, 0.5, 0], ["O", "4d", 0, 0.5, 0.25], ["O", "4e", 0, 0, 0.2955], ["O", "8i", 0.2972, 0, 0], ["O", "8j", 0.2598, 0.5, 0]], "relaxed_in": "r²SCAN+U (U = 1 eV on Np)", "starting_structure": "a calculated one from the Alexandria database"}, "values": {"neel_temperature_K": null}, "ground_state": {"method": "r²SCAN+U", "program": "dft", "energy_above_hull_meV_per_atom": 28, "magnetic_order": "antiferromagnetic"}, "notes_on_the_results": {"notes": ["Because of the f moments of Np, none of the figures below is given as a value.", "They are fitted to E = −Σ J e·e over pairs of unit vectors, so a positive J favours parallel spins. There are 6 couplings, out to 9.0 Å, which take in those of longer bonds. The fit misses the energies by 0.00 meV per spin, where those energies span 6.4 meV per spin. The spins are Np2 1.0 μB, by the orders' net moments. Spin–orbit coupling is left out, and the functional describes the f moments of Np badly, so what follows may be far from the truth.", "The chief couplings in meV, each with the first atom's number of such neighbours and how their spins lie: Np2–Np2 −3.19 (2 at 4.48 Å, opposed), 0.00 (4 at 6.37 Å, opposed), 0.00 (8 at 7.79 Å, parallel), −0.03 (2 at 8.97 Å, parallel), +0.03 (2 at 9.00 Å, parallel), −0.01 (2 at 9.00 Å, parallel).", "All of one atom's couplings add up to: Np2 +6.31 meV. In such a sum each counts as positive where it favours this order. In the model, parallel spins lie 6.4 meV per spin above this order, with the structure held.", "Cooled in UppASD, the model ends in another collinear order, 0.02 meV per spin below this order. That gain is 0.7% of the cooled state's energy. In that state the Np2–Np2 pairs at 6.37 Å that are opposed in this order have a mean cosine of +1.00, and the Np2–Np2 pairs at 7.79 Å that are parallel in this order have a mean cosine of −1.00.", "In a classical Monte Carlo (UppASD) the cooled state orders at 3.2 K, against 25 K in mean field. That state isn't the collinear order that was calculated. Its couplings of over a twentieth of the strongest join the spins only into chains. The Monte Carlo's figure then rests on what little holds the order together, and on the shape of the sample that was simulated, so it isn't given as a value. Whether and where the real crystal orders would also depend on quantum fluctuations and on the anisotropy, which is left out. The Curie–Weiss temperature is −25 K for these classical spins.", "The remaining notes are on the crystal's structure and ground state.", "The crystal's relaxation began in space group Im-3m with 20 atoms in the primitive cell, and didn't keep that symmetry."]}, "run_times": {"this_property": ["r²SCAN+U single point, 2 runs (20 atoms, 3×3×3 k-mesh, spin-polarised): 52 to 66 s each on 4 vCPUs (Intel Xeon).", "r²SCAN+U single point, 11 runs (40 atoms, spin-polarised): from 39 s (18 k-points) to 1.8 min (16 k-points) on 16 vCPUs, summing to 13 min.", "UppASD, classical Heisenberg Monte Carlo temperature scan with the model's ground state (2 spins and 20 couplings per cell, supercells of some thousands of spins): 40 s on 16 vCPUs (AMD EPYC).", "Together these used 3.9 vCPU-hours."]}}